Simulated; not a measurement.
{"step": "CH2C* → CHC* + H*", "face": "C49-TiSi₂(021)", "about": "Part of a network of reactions for the thermal atomic layer deposition of TiSi2 on itself. The slab was cut from the crystal at rev-vdW-DF2's lattice (a = 3.537, b = 13.585, c = 3.572 Å), and is 8.6 Å thick, with its lowest 56% of atoms held and Si outermost. In rev-vdW-DF2 it had the lowest surface energy, by only 0.1%, of 34 endings of 9 low-index faces that aren't polar, each in its smallest cell, at chemical potentials midway between those of the film's equilibria with its two neighbouring solids. In rev-vdW-DF2's tests of this slab with Cl, CO and an adatom, a finer k-mesh than the energies' moved an energy of adsorption by up to 0.010 eV (0.7%), a wider cell (where the site was the same) by 0.01 eV (0.8%), and more held layers by 0.04 eV (3.3%), where the percentages are of those energies' mean size. By rev-vdW-DF2's static energies this ending would take up more Si even at the film's Si-poor limit, so a lone fragment here binds to a face that would probably be partly covered. The solid TiSi2 of a cycle's reactions is the usual form, against which this one's static energy is -0.015 eV an atom in rev-vdW-DF2. The film is taken to be this form of the crystal, though it may grow in another, or be amorphous.", "method": "Plane-wave PAW DFT in our DFT code. rev-vdW-DF2 made the structures and vibrations, from starts that learned potentials proposed, and r²SCAN+rVV10, optB88-vdW and RPBE are single points on those structures. optB88-vdW is close kin to rev-vdW-DF2, so their agreement shows little, and RPBE has no dispersion, so it binds large fragments too weakly. A star marks what is adsorbed. Each fragment is alone in its cell on a clean face, where a film that grows is crowded and rough. Energies are electronic, with no zero-point energy unless they say so. The slab is Ti30Si60, with its lowest 50 atoms held, in a cell of 1.36 nm² by 25 Å, with a dipole correction. Its k-mesh is 2×2 shifted for structures and 3×3 for energies, which are extrapolated from a Gaussian smearing of 0.2 eV. Each energy had a search for lower electronic states. rev-vdW-DF2's also tested for a magnet, and the other methods have spin only where it found one. Wavenumbers are with the slab held still, so by the reduced mass the stretch of a bond to one of its atoms is too low, by up to about half where that atom is much the lighter. Reactants and products are each at their lowest found, and apart, from runs that aren't among those timed here. Atoms count as bonded within 1.22 times the sum of their covalent radii plus 0.1 Å, and hollows of different stacking aren't told apart.", "search": "The learned potential PET-MAD began 18 scans and 40 guesses with the bonds half made, and refined the lowest, which it also tried at 24 other places. Another learned potential climbed from 32 copies of the lowest tops. DFT tried 2 of the lowest paths, and a lower one may exist. Moves between sites and conformers are taken to be faster than the step. One calculator jumped between all these structures, which is the likely cause of any warning on its trajectory's energy.", "known_errors": ["Against 15 barriers of small molecules on Ru, Rh, Ir and NiAl, derived from measurements (three are those of functionals that match molecular beams, one of them RPBE), the mean absolute error was 0.41 eV (46% of the mean size) in rev-vdW-DF2, 0.50 (55%) in r²SCAN+rVV10, 0.35 (39%) in optB88-vdW and 0.16 (18%) in RPBE. On average rev-vdW-DF2 put the 7 from the gas 0.56 eV (77%) too low, the 5 splittings on the surface 0.29 eV (31%) too low and the 3 recombinations 0.28 eV (22%) too high. In rev-vdW-DF2, 29 differences between them of over 0.2 eV (0.87 on average) were 58% off, and 86% had the right sign. So rev-vdW-DF2 missed our pass mark (0.2 eV and 25%, with differences under 50% off and 85% right in sign). RPBE met it. Trends between faces are barely tested. No measured case had a halogen, a precursor or a large ligand, or was on Mo or a silicide.", "A random 162 steps were searched again on PET-MAD alone, about three times as hard and from another seed. In rev-vdW-DF2 its top was over 0.1 eV lower (about 14% of a typical barrier) in 24, and that much higher in 11. Only 10 of the lower ones were converged saddles that lead to the products, and those were at most 0.5 eV lower.", "As a test of the program alone, VASP made r²SCAN+rVV10 single points on the same structures for 1099 steps of smaller fragments without spin. Its barriers differed from our DFT code's by a mean 0.004 eV (0.6% of their mean size), and by at most 0.03."], "outcome": "The top is a saddle that was converged on DFT's forces, with a negative curvature along its mode. DFT relaxations from its two sides gave the structures before and after it. Those could stop at 0.05 eV/Å, so either may be a shelf and no true minimum.", "top_above_the_reactants_eV": {"rev-vdW-DF2": 0.73, "r²SCAN+rVV10": 0.88, "optB88-vdW": 0.8, "RPBE": 0.95, "range": "0.22 eV, 26% of their mean size (0.15 eV without RPBE)"}, "reaction_energy_eV": {"rev-vdW-DF2": 0.01, "r²SCAN+rVV10": 0.05, "optB88-vdW": 0.04, "RPBE": 0.21, "range": "0.20 eV, of values near zero (0.04 eV without RPBE)", "signs": "too near zero to tell"}, "rates": {"about": "By transition-state theory, at kT/h over the highest in free energy of the top and the two sides, with no tunnelling, diffusion or count of equivalent paths. Where two fragments meet, a constant is per site, and is to be multiplied by both coverages. The adsorbate's atoms vibrate harmonically on a rigid slab, with imaginary modes and those under 50 cm⁻¹ raised to that, which understates the entropy of what is loosely bound.", "°C": [200, 300, 400], "forward": {"rev-vdW-DF2_zero_point_change_to_the_top_eV": -0.15, "rev-vdW-DF2_prefactor_over_the_top_at_300_°C_per_s": "4.5e+12", "log10_rate_constant_per_s": {"rev-vdW-DF2": [6.4, 7.5, 8.3], "r²SCAN+rVV10": [4.9, 6.2, 7.2], "optB88-vdW": [5.6, 6.9, 7.8], "RPBE": [4.1, 5.6, 6.7], "range": [2.3, 1.9, 1.6], "range_without_RPBE": [1.5, 1.3, 1.1]}}, "backward": {"rev-vdW-DF2_zero_point_change_to_the_top_eV": -0.03, "rev-vdW-DF2_prefactor_over_the_top_at_300_°C_per_s": "5.9e+12", "log10_rate_constant_per_s": {"rev-vdW-DF2": [5.3, 6.7, 7.6], "r²SCAN+rVV10": [4.3, 5.8, 6.8], "optB88-vdW": [4.9, 6.3, 7.3], "RPBE": [5.2, 6.5, 7.5], "range": [1.0, 0.9, 0.8], "range_without_RPBE": [1.0, 0.9, 0.8]}}}, "in_rev-vdW-DF2": {"apart": {"CH2C*": "C to 2 Si and 2 Ti; C to 1 Si", "CHC*": "C to 1 Si and 2 Ti; C to 1 Si and 1 Ti", "H*": "H to 1 Si"}, "along_the_path": {"before": {"eV_against_the_top_on_the_structures_mesh": -0.66, "parting_C2–H4_Å": 1.1, "bonded": "C to 1 Si and 2 Ti; C to 1 Si and 1 Ti"}, "top": {"eV_against_the_top_on_the_structures_mesh": 0.0, "parting_C2–H4_Å": 1.6, "bonded": "C to 1 Si and 2 Ti; C to 1 Si and 1 Ti; H to 1 Ti"}, "after": {"eV_against_the_top_on_the_structures_mesh": -0.41, "parting_C2–H4_Å": 2.76, "bonded": "C to 1 Si and 2 Ti; C to 1 Si and 1 Ti; H to 1 Si and 1 Ti"}}, "at_the_top": {"bonds_to_the_slab_Å": {"C1–Si(s)": [1.88], "C1–Ti(s)": [2.19, 2.22], "C2–Si(s)": [1.98], "C2–Ti(s)": [2.23], "H4–Ti(s)": [1.84]}, "own_bonds_Å": {"C1–C2": 1.44, "C2–H3": 1.1}, "bader_charge_e": -2.05, "bader_charges_e": {"C1": -1.19, "C2": -0.73, "H3": 0.07, "H4": -0.2}, "work_function_eV": {"clean": 4.95, "with_it": 4.78}, "d_band_centre_of_the_bonded_atoms_when_clean_eV": 1.01, "largest_move_of_a_slab_atom_Å": 0.18, "wavenumbers_cm-1": "969i 282 374 446 496 560 754 911 1032 1121 1441 2997", "structure_Å": "C1 0.00 0.00 0.32; C2 -1.36 0.15 0.77; H3 -1.61 0.40 1.81; H4 -1.70 1.69 0.47; Ti(s) 1.35 -1.09 -1.01; Ti(s) -1.11 1.17 -1.19; Si(s) 1.31 1.35 0.16; Si(s) -2.73 -0.79 -0.29"}}, "run_times": ["a search for a fragment's poses with the learned potential PET-MAD (94 atoms): 206 s on 16 vCPUs (Intel Xeon).", "a search for a step's saddles with the learned potential PET-MAD (94 atoms): 419 s on 16 vCPUs (AMD EPYC).", "rev-vdW-DF2 search for a saddle and its ends in our DFT code, with the learned potential PET-MAD choosing the steps (94 atoms): 811 s on 16 vCPUs (AMD EPYC).", "rev-vdW-DF2 relaxation of a slab in our DFT code (90 atoms): 52 s on 16 vCPUs (Intel Xeon).", "rev-vdW-DF2 single point on a slab in our DFT code, with a search for lower electronic states, 3 runs (90 to 94 atoms): 31 to 881 s each on 16 vCPUs (AMD EPYC, Intel Xeon).", "r²SCAN+rVV10 single point on a slab in our DFT code, with a search for lower electronic states, 2 runs (90 to 94 atoms): 119 to 545 s each on 16 vCPUs (AMD EPYC, Intel Xeon).", "optB88-vdW single point on a slab in our DFT code, with a search for lower electronic states, 2 runs (90 to 94 atoms): 33 to 68 s each on 16 vCPUs (AMD EPYC, Intel Xeon).", "RPBE single point on a slab in our DFT code, with a search for lower electronic states, 2 runs (90 to 94 atoms): 44 to 83 s each on 16 vCPUs (AMD EPYC, Intel Xeon).", "searches for saddles and their ends with a learned potential, and not DFT (94 atoms): 22 s on one shared H100.", "rev-vdW-DF2 force constants of an adsorbate by finite differences in our DFT code (94 atoms): 363 s on 16 vCPUs (AMD EPYC)."]}